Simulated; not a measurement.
{"title": "Dissociative adsorption, on bare Co(0001): Mo(CO)₆ dissociates at its bond to CO", "sort": "dissociative adsorption", "process": "Steps of this sort occur in chemical vapour and atomic layer deposition. These molecules and this surface are one of many combinations that were calculated for comparison, and need not be a working process.", "equation": "Mo(CO)₆ → Mo(CO)₅* + CO*", "notation": "A star marks what is bound to the surface. CO is carbonyl.", "surface": "bare Co(0001)", "molecules": ["Mo(CO)₆, hexacarbonylmolybdenum"], "series": [{"series": "on several surfaces: Mo(CO)₆ dissociates at its bond to CO", "what_changes": "the surface", "here": "bare Co(0001)"}, {"series": "on bare Co(0001): M(CO)₆ dissociates at its bond to CO", "what_changes": "the central atom M", "here": "Mo"}, {"series": "on bare Co(0001): MoL₆ dissociates at its bond to L", "what_changes": "the ligand L", "here": "CO"}], "method": {"slab": "The slab was cut from the bulk crystal, with 4 atomic layers. The lowest 2 are held at the bulk's places. The cell has r²SCAN+rVV10's own lattice constants. For this record DFT relaxed all but the 32 held atoms of the slab's 64 (Co₆₄), in a periodic cell of 9.85 by 9.85 Å at 120° (0.84 nm²) that is 27.5 Å high.", "dft": "Plane-wave PAW DFT in our DFT code, with a cutoff of 540 eV (around which the plane waves fade out), a 3×3 mesh of k-points shifted from Γ by 0.5 and 0.5 of a step, Gaussian smearing of 0.2 eV and a dipole correction. Each gas is one molecule in a box, at the same cutoff. Structures were converged on r²SCAN+rVV10's own forces, to 0.03 eV/Å unless a doubt says otherwise, by our optimiser, in which a learned potential only chooses the next point. Each energy is then a single point with a search for lower electronic states, magnetic ones included. That search keeps the metal's magnetic order.", "search": "Paths were searched with the potential PET-MAD (PET-MAD-S 1.6, learned from r²SCAN without spin), with D3(BJ) added. From 6 choices of reacting atoms it relaxed 217 poses with the bonds half made, tried to climb from 32 of them to saddles, and drove the bonds from 20 other starts, and found 4 paths, repeats included. The choices were of these sorts: over one Co atom; with the molecule's Mo brought to a Co atom bonded to nine Co, and its C to a Co atom bonded to nine Co; with only the ligand brought to a Co atom bonded to nine Co. A second learned potential made 173 further searches for saddles and relaxed 200 poses of the adsorbed gas. 4 of the lowest paths were then tried in DFT. The record gives one that runs downhill from the gas if there is one, and otherwise the lowest, preferring those without side reactions. A lower path, or another reaction altogether, may exist. Any barrier between the gas and the path's start wasn't searched for in DFT.", "zero_point_terms": "They are harmonic, from the vibrations of 15 atoms at and around the reacting bonds, with all the others held. Each is for r²SCAN+rVV10's own states, and needn't suit a method whose value is between others.", "warnings": "The optimiser's points go through the program's interface for dynamics, which can warn of a trajectory's energy whenever the search jumps to an unrelated structure. A real change of electronic state at a given structure shows against its single point, and is then listed as a doubt."}, "known_errors": ["This sort of step missed our check against measurements. Against 10 barriers from the gas to the dissociation of H₂, CH₄ and NH₃ on elemental metals, derived from experiments, r²SCAN+rVV10 was off by 0.34 eV on average (55% of their mean size), and too low in 9. Of 24 differences over 0.3 eV between those cases, r²SCAN+rVV10 had the right sign in 24, and was off by 0.26 eV (35%) on average. Most of the references are for a rigid face, where ours relaxes. That of H₂ on Ru is on the way in from the gas, where ours is a later saddle. No precursor was checked.", "In 97 random steps of this kind, searched with one potential, a second search with twice the tries found a path more than 0.1 eV lower, or one with no barrier, in 16, where barriers averaged 0.9 eV. Three slower ones hadn't ended, and neither search can find a mechanism that wasn't among its routes.", "On our structures, mostly of non-metals, VASP's single points repeated 133 of r²SCAN+rVV10's barriers to 0.008 eV on average (1% of their mean size), and 159 reaction energies to 0.012 eV (1%). A finer k-mesh moved such values by under 0.01 eV on average (under 1%), and by 0.17 eV at most.", "Energies are electronic ones, extrapolated to no smearing, with no zero-point, thermal or entropy terms and no spin–orbit coupling. They hold for this slab and coverage, and the slab's size wasn't varied for this case."], "reacting_bonds": {"site_and_mechanism": "with the molecule's Mo brought to a Co atom bonded to nine Co, and its C to a Co atom bonded to nine Co", "bonds_to_break": ["Mo65–C68"], "pairs_that_the_search_drew_together": ["Mo65–Co52", "C68–Co64"]}, "outcome": "No barrier was found along this path. DFT followed it downhill to the reacted state. It starts 2.74 eV below the reactants apart, with the gas's nearest atom 1.8 Å from one of the surface's. That took a rough scan of the bonds' lengths out of a shallow minimum, which rose by no more than 0.01 eV.", "values": [{"quantity": "barrier from the path's start to its end", "definition": "No saddle was found, in r²SCAN+rVV10. The other methods didn't test that.", "eV": {"r²SCAN+rVV10": 0.0}}, {"quantity": "adsorption energy", "definition": "The energy of the path's start less that of the reactants apart. It's negative where the gas binds, before it reacts. Only places near the reacting sites were searched.", "eV": {"r²SCAN+rVV10": -2.74, "rev-vdW-DF2": -2.52, "RPBE": -0.19}, "zero_point_term_to_add_eV": {"r²SCAN+rVV10": -0.06}}, {"quantity": "reaction energy", "definition": "The energy of the path's end less that of the reactants apart. It's negative where the step releases energy. The product is the minimum in which this path ends, and may not be the lowest.", "eV": {"r²SCAN+rVV10": -2.86, "rev-vdW-DF2": -2.65, "RPBE": -0.32}, "zero_point_term_to_add_eV": {"r²SCAN+rVV10": -0.08}}], "notes": ["A separate search over sites and conformers found no product of this equation alone that lies more than 0.05 eV below this path's."], "states": {"about": "All of these are r²SCAN+rVV10's, unless a key names another method. An atom's number is its place in the cell, and a bonded neighbour is any atom within about 1.3 times the sum of the covalent radii, which at a saddle can be a mere contact. Energies count from the surface before the step, with any arriving gas far away. Stiff vibrations are the harmonic ones above 1300 cm⁻¹, of the atoms around the reacting bonds alone. Atoms' moments are Hirshfeld's. Where a molecule has no bound empty level, its LUMO is a state of its box. A d band's centre is taken from 10 eV below the Fermi level to 5 eV above. The dipole is the whole cell's, and is positive where its positive end is on top.", "in_order": [{"state": "the surface before the step", "is": "a minimum", "bonded_neighbours_Å": {"Co52": "9 Co at 2.39 to 2.46", "Co64": "9 Co at 2.39 to 2.46"}, "bader_charges_e": {"Co52": -0.02, "Co64": -0.02}, "moments_muB": {"cell": 114.57, "Co52": 1.8, "Co64": 1.8}, "work_function_eV": 5.11, "d_band_centres_from_the_fermi_level_eV": {"Co52": -1.72, "Co64": -1.72}, "cell's_moment_by_method_muB": {"r²SCAN+rVV10": 114.6, "rev-vdW-DF2": 106.6, "RPBE": 107.5}, "dipole_e_Å": 0.02}, {"state": "the arriving gas", "is": "a molecule of MoC₆O₆", "lengths_Å": {"Mo65–C68": 2.05}, "stiff_vibrations_per_cm": [2042, 2042, 2043, 2068, 2069, 2165], "bonded_neighbours_Å": {"Mo65": "C74 2.05, C66 2.05, C72 2.05, C70 2.05, C68 2.05, C76 2.05", "C68": "O69 1.14, Mo65 2.05"}, "bader_charges_e": {"Mo65": 1.45, "C68": 0.93}, "homo_lumo_gap_eV": {"r²SCAN+rVV10": 3.91}}, {"state": "the path's start", "is": "a minimum", "energy_eV": -2.74, "lengths_Å": {"Mo65–C68": 2.29, "Mo65–Co52": 2.73, "C68–Co64": 2.31}, "stiff_vibrations_per_cm": [1653, 1655, 1658, 2030, 2031, 2092], "bonded_neighbours_Å": {"Co52": "C68 1.83, 9 Co at 2.44 to 2.51, Mo65 2.73", "Co64": "C68 2.31, 9 Co at 2.43 to 2.51", "Mo65": "C74 2.01, C72 2.01, C76 2.01, C66 2.28, C70 2.28, C68 2.29, Co53 2.73, Co52 2.73, Co56 2.73", "C68": "O69 1.20, Co52 1.83, Co64 2.31, Mo65 2.29"}, "bader_charges_e": {"Co52": 0.0, "Co64": 0.17, "Mo65": 1.32, "C68": 0.57, "sum over the atoms from the gas": -1.21}, "moments_muB": {"cell": 113.74, "Co52": 1.29, "Co64": 1.77, "Mo65": -0.05, "C68": -0.06}, "work_function_eV": 5.42, "dipole_e_Å": -0.12, "other_bonds_since_the_reactants": "Co52–C68, Co53–Mo65, Co53–C70, Co55–C66, Co56–Mo65, Co56–C66 and Co58–C70 formed"}, {"state": "the path's end", "is": "a minimum", "energy_eV": -2.86, "lengths_Å": {"Mo65–C68": 3.77, "Mo65–Co52": 3.07, "C68–Co64": 1.97}, "stiff_vibrations_per_cm": [1523, 1614, 1780, 2029, 2050, 2096], "bonded_neighbours_Å": {"Co52": "C68 1.95, 9 Co at 2.44 to 2.54, Mo65 3.07", "Co64": "C68 1.97, 9 Co at 2.42 to 2.47", "Mo65": "C74 1.99, C72 2.04, C76 2.04, C66 2.12, C70 2.14, Co56 2.54, Co53 2.67, Co57 2.95, Co52 3.07", "C68": "O69 1.18, Co52 1.95, Co64 1.97, Co63 2.01"}, "bader_charges_e": {"Co52": 0.09, "Co64": 0.09, "Mo65": 1.28, "C68": 0.58, "sum over the atoms from the gas": -1.34}, "moments_muB": {"cell": 113.82, "Co52": 1.56, "Co64": 1.58, "Mo65": 0.0, "C68": -0.08}, "work_function_eV": 5.48, "dipole_e_Å": -0.15, "other_bonds_since_the_reactants": "Co52–C68, Co53–Mo65, Co53–C70, Co55–C66, Co55–O67, Co56–Mo65, Co56–C66, Co57–Mo65 and 4 more formed"}]}, "structures": {"about": "Positions in Å of the reacting groups and the atoms that hold them, with the vacuum along +z. The slab is periodic in its plane, so two bonded atoms may be printed a cell apart. The minima and saddles are r²SCAN+rVV10's.", "the path's start": "Co52 -2.48 7.09 12.08; Co53 -1.25 9.27 12.08; Co55 1.25 4.95 12.07; Co56 0.02 7.11 12.08; Co57 1.24 9.22 11.97; Co58 0.01 11.41 12.07; Co63 -3.70 4.97 11.94; Co64 -4.97 7.11 12.07; Mo65 -1.24 7.82 14.40; C66 0.33 6.31 13.70; O67 0.99 5.46 14.22; C68 -3.33 7.22 13.70; O69 -4.40 7.07 14.22; C70 -0.71 9.93 13.70; O71 -0.30 10.93 14.23; C72 -1.59 6.26 15.61; O73 -1.79 5.39 16.32; C74 0.29 8.30 15.61; O75 1.14 8.57 16.32; C76 -2.41 8.91 15.61; O77 -3.07 9.51 16.32", "the path's end": "Co52 -2.47 7.13 12.17; Co53 -1.26 9.24 12.04; Co55 1.26 4.95 12.04; Co56 0.01 7.06 12.01; Co57 1.20 9.24 12.16; Co58 -0.01 11.44 12.03; Co63 -3.69 5.01 12.04; Co64 -4.94 7.13 12.04; Mo65 -0.46 8.07 14.29; C66 0.67 6.36 13.74; O67 1.23 5.36 14.11; C68 -3.76 6.44 13.46; O69 -3.95 6.35 14.62; C70 0.10 10.03 13.64; O71 0.14 11.17 14.08; C72 -1.15 6.66 15.59; O73 -1.47 5.88 16.36; C74 0.89 8.50 15.69; O75 1.71 8.75 16.45; C76 -1.97 9.16 15.13; O77 -2.83 9.73 15.61"}, "run_times": ["search for the step's paths with the learned potential PET-MAD and D3(BJ) (77 atoms): 6,860 s on 16 vCPUs (AMD EPYC).", "first guesses at the step's saddles with the learned potential PET-MAD and D3(BJ) (77 atoms): 705 s on 16 vCPUs (AMD EPYC).", "searches for saddles and their ends with a learned potential, and not DFT, 3 runs (77 atoms): 14 to 184 s each on one shared H100.", "turning groups about their bonds, with no energies: 3 s on 4 vCPUs (AMD EPYC).", "relaxations with a learned potential, and not DFT, 2 runs (77 atoms): 20 to 63 s each on one shared H100.", "checks of the proposed structures with the learned potential PET-MAD and D3(BJ), 2 runs (77 atoms): 19 to 313 s each on 8 vCPUs (AMD EPYC).", "r²SCAN+rVV10 relaxation in our DFT code, with the learned potential PET-OMat choosing the steps (64 atoms): 649 s on 16 vCPUs (AMD EPYC).", "r²SCAN+rVV10 single point in our DFT code, with a search for lower electronic states, 10 runs (64 to 77 atoms): 619 to 1,585 s each on 16 vCPUs (AMD EPYC, Intel Xeon).", "r²SCAN+rVV10 relaxation of a molecule in our DFT code, with the learned potential PET-MAD choosing the steps (13 atoms): 100 s on 8 vCPUs (AMD EPYC).", "r²SCAN+rVV10 single point of a molecule in our DFT code, with a search for lower electronic states (13 atoms): 61 s on 8 vCPUs (AMD EPYC).", "r²SCAN+rVV10 search for saddles and their ends in our DFT code, with the learned potential PET-MAD choosing the steps (77 atoms): 38,774 s on 16 vCPUs (AMD EPYC).", "r²SCAN+rVV10 relaxation in our DFT code, with the learned potential PET-MAD choosing the steps, 7 runs (77 atoms): 1,013 to 5,276 s each on 16 vCPUs (AMD EPYC, Intel Xeon).", "search for the lowest product with the learned potential PET-MAD and D3(BJ) (77 atoms): 260 s on 16 vCPUs (AMD EPYC).", "rev-vdW-DF2 single point of a molecule in our DFT code, with a search for lower electronic states (13 atoms): 41 s on 8 vCPUs (AMD EPYC).", "RPBE single point of a molecule in our DFT code, with a search for lower electronic states (13 atoms): 23 s on 8 vCPUs (AMD EPYC).", "rev-vdW-DF2 single point in our DFT code, with a search for lower electronic states (64 atoms): 354 s on 16 vCPUs (Intel Xeon).", "RPBE single point in our DFT code, with a search for lower electronic states (64 atoms): 166 s on 16 vCPUs (AMD EPYC).", "rev-vdW-DF2 single points on 2 structures in our DFT code, with a search for lower electronic states (77 atoms): 845 s on 16 vCPUs (Intel Xeon).", "RPBE single points on 2 structures in our DFT code, with a search for lower electronic states (77 atoms): 381 s on 16 vCPUs (AMD EPYC).", "r²SCAN+rVV10 force constants by finite differences in our DFT code, 3 runs (64 to 77 atoms): 1,031 to 10,969 s each on 16 vCPUs (AMD EPYC, Intel Xeon).", "r²SCAN+rVV10 force constants by finite differences in our DFT code (13 atoms): 613 s on 8 vCPUs (AMD EPYC)."]}